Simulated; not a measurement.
{"material": "amorphous Ge₁₄Te₃₄Se₃₀S₂₂", "family": "infrared chalcogenide glasses", "design": {"base": "Te", "second": "Se", "second_percent": 30, "third": "Ge", "third_percent": 14, "fourth": "S", "fourth_percent": 22}, "nominal_atomic_percent": {"Ge": 14.0, "S": 22.0, "Se": 30.0, "Te": 34.0}, "method": "A learned potential (a NEP) cooled 6 melts of about 100 atoms (starting temperature 1200 K) at 0.7 K/ps, under 0.3 GPa, and another, PET-MAD, annealed them. r²SCAN+rVV10 then relaxed each glass's atoms and volume at 0 K. The melts were cooled under a load, which was chosen to bring six trial glasses near their measured densities. So fast a quench leaves more disorder than a real glass has, and the composition may really crystallise or unmix. The cells were relaxed in r²SCAN+rVV10 at one k-point, without spin, first by VASP and then more tightly by our DFT code, which moved a cell's atoms by up to 0.34 Å. The density, the neighbours, the spectrum and HSE06's levels are our DFT code's, of the cells as it left them. The moduli, the formation energy and any dielectric constant are VASP's, of the cells as VASP had left them. A cell counts as relaxed if no force is over 0.15 eV/Å. A learned potential proposes how the ions follow a strain or a field, and directions in which it slides are pinned. That can leave one cell's modulus a fifth too high. The moduli are Voigt's averages, an upper bound. Neighbours are counted within 0.4 Å of the sum of their covalent radii but not across four-membered rings, and their means are over the atoms. The mean bond length averages each kind of bond's median. The formation energy is from the elements' crystals and molecules, whose runs had their own cutoff and k-meshes, with no correction. The electrons' responses are plain r²SCAN's. The spectrum is our DFT code's, of independent electrons on a 2×2×2 mesh, with the empty bands raised by HSE06's shift. Tauc's line is fitted where α is 100,000 to 400,000 per cm. The index is at 1550 nm, from that spectrum alone. The index leaves out the defects' absorption, below the Tauc gap or under 0.25 eV in r²SCAN. From that cut up to the foot of the range of Tauc's fit, or to 0.2 eV above the cut if that is higher, ε₂ is capped by a curve of Tauc's form, (1 − cut/E)², which is scaled to meet the spectrum there, so that ε₂ falls to zero with no step. That shape is a choice. The index's standard error holds the cut and the cap still. A nearly gapless cell's index can be a fifth from the others'. The gap between a cell's HSE06 levels is left out where its gap at Γ in r²SCAN+rVV10 is under 0.25 eV, as such a cell may have a lower state with spin. In plain r²SCAN the mean gap of the cells whose HSE06 gaps are given is 0.53 eV at Γ, but 0.39 eV on the spectrum's mesh, so a gap at Γ can overstate a cell's band gap.", "check_against_measurements": {"summary": "Against measurements on chalcogenide films and glasses, this method's mean error, and its root-mean-square error in a change, were: density 3% low and 4% (32 cases, and 1 with no value); Young's modulus 14% low and 20% (32 cases); index 7% high and 11% (18 cases); dielectric constant κ 4% high and 24% (8 cases, and 2 with no value); Tauc gap 22% low and 29% (27 cases). Over amorphous materials of all sorts, they were 1% high and 2% for 50 bond lengths, and 1% high and 13% for 53 coordination numbers. Between like materials the Tauc gap did no better than predicting no change. There were too few cases to judge dielectric constant κ. No formation energy or thermal conductivity was compared. The check didn't have the cap on the spectrum, or our DFT code's relaxation, spectra and levels, so the errors with those are untested.", "properties": {"density": {"bar": "met", "least_change_taken_as_resolved": "10%"}, "Young's modulus": {"bar": "missed, with an error in a change of 20%, against a bar of 13% and 44% for predicting no change", "least_change_taken_as_resolved": "22%"}, "refractive index": {"bar": "missed, with an error in a change of 11%, against a bar of 3.5% and 22% for predicting no change", "least_change_taken_as_resolved": "13%"}, "mean bond length": {"bar": "missed, with an error in a change of 2.7% among films, against a bar of 2% and 22% for predicting no change", "least_change_taken_as_resolved": "4%"}, "mean coordination number": {"bar": "missed, with an error in a change of 13% (15% among films), against a bar of 10% and 69% for predicting no change", "least_change_taken_as_resolved": "17%"}}, "failed": {"Tauc gap, between like materials": "an error in a change of 29%, against a bar of 9% and 24% for predicting no change"}}, "density_g_per_cm3": {"mean": 4.449, "standard_error": 0.024, "cells": 6}, "youngs_modulus_gpa": null, "refractive_index": {"mean": 3.074, "standard_error": 0.028, "cells": 6}, "tauc_gap_ev": {"mean": 1.04, "standard_error": 0.04, "cells": 6}, "mean_coordination": {"mean": 2.35, "standard_error": 0.014, "cells": 6}, "mean_bond_length_angstrom": {"mean": 2.459, "standard_error": 0.003, "cells": 6}, "formation_energy_ev_per_atom": {"mean": -0.043, "standard_error": 0.003, "cells": 6}, "reuss_lower_bound_on_youngs_modulus_gpa": null, "neighbours": {"Ge": {"S": {"number": 2.202, "median_distance_angstrom": 2.239}, "Se": {"number": 1.679, "median_distance_angstrom": 2.375}, "Te": {"number": 0.119, "median_distance_angstrom": 2.622}}, "S": {"Ge": {"number": 1.402, "median_distance_angstrom": 2.239}, "S": {"number": 0.076, "median_distance_angstrom": 2.055}, "Se": {"number": 0.159, "median_distance_angstrom": 2.223}, "Te": {"number": 0.356, "median_distance_angstrom": 2.451}}, "Se": {"Ge": {"number": 0.783, "median_distance_angstrom": 2.375}, "S": {"number": 0.117, "median_distance_angstrom": 2.223}, "Se": {"number": 0.233, "median_distance_angstrom": 2.362}, "Te": {"number": 0.839, "median_distance_angstrom": 2.578}}, "Te": {"Ge": {"number": 0.049, "median_distance_angstrom": 2.622}, "S": {"number": 0.23, "median_distance_angstrom": 2.451}, "Se": {"number": 0.74, "median_distance_angstrom": 2.578}, "Te": {"number": 1.216, "median_distance_angstrom": 2.802}}}, "spectrum": {"note": "Near and below the gap it includes the defect states that so fast a quench leaves. There one cell's transition can dominate, and so coarse a mesh can exaggerate it. Points that those lowest transitions dominate are left out.", "photon_energy_ev": [1.0, 1.5, 2.0, 2.5, 3.0, 3.5, 4.0], "epsilon_2": [1.294, 2.627, 5.899, 8.39, 9.441, 9.303, 7.952]}, "each_cells_hse06_gap_between_levels_at_gamma_ev": [0.468, null, 1.228, null, 0.963, 0.518], "hse06_shift_of_the_spectrum_ev": 0.392, "each_cells_refractive_index": [2.998, 2.981, 3.123, 3.078, 3.113, 3.144], "notes_on_the_results": {"why_null": "Values of youngs_modulus_gpa and reuss_lower_bound_on_youngs_modulus_gpa that aren't known to be sound are left out.", "remarks": ["Cell 1 gave no response to a field. As VASP had left it, its gap in r²SCAN is under 0.25 eV, which is too narrow for a finite field.", "Cell 1 gave no elastic constants. They came out unstable, which this method's noise can cause.", "Cell 2 gave no response to a field. As VASP had left it, its gap in r²SCAN is under 0.25 eV, which is too narrow for a finite field.", "Cell 3 gave no response to a field. As VASP had left it, its electrons didn't converge along every axis, and its response is left out.", "Cell 4 gave no response to a field. As VASP had left it, its gap in r²SCAN is under 0.25 eV, which is too narrow for a finite field.", "HSE06's highest filled and lowest empty levels at Γ may be a defect's.", "HSE06's shift is how much further apart it puts the six levels on each side of the gap, on average, than r²SCAN does.", "Tauc's line is fitted to the cells' mean r²SCAN spectrum of independent electrons, raised by HSE06's shift, where α is 100,000 to 400,000 cm⁻¹.", "The cells that have a spectrum have a mean density of 4.449 g/cm³.", "The index depends on the place and the shape of its cut. With a linear ramp from 0.2 eV below the cut to 0.2 eV above it, in place of the cap, it would be 3.153."]}, "run_times": ["melt and quench on a learned NEP in LAMMPS, and an anneal on PET-MAD-S 1.6, 6 runs (100 atoms): 1,081 to 1,139 s each on 4 vCPUs (AMD EPYC).", "r²SCAN+rVV10 relaxation in our DFT code, 6 runs (100 atoms): 101 to 178 s each on 8 vCPUs (AMD EPYC).", "r²SCAN optical spectrum and HSE06 levels in our DFT code, 6 runs (100 atoms): 109 to 269 s each on 16 vCPUs (AMD EPYC)."]}